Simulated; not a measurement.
{"formula": "La4Bi2S9", "space_group": "Pnma", "property": "point defect", "of": {"defect": "Ho on La's site", "site": ["La", "4c", 0.0509, 0.25, 0.2444]}, "method": {"name": "HSE06 supercell at one k-point, with the atoms held where r²SCAN+rVV10 left them after a search in PBEsol, and corrected for its size, with the 4f electrons of Ho held in the core, as many as Ho³⁺ has", "program": "VASP 6.6.1, with our DFT code for the band gap and the permittivities, and pydefect 0.10.1 for the correction", "known_error": "This sort of defect wasn't checked systematically, but donors' levels deeper than 0.1 eV were 0.3 eV from measured ones on average, and anion vacancies' 0.5 eV; any level at which the 4f shell of Ho gains or loses an electron is missing, and so is any charge that needs one."}, "notes": ["Charges from +2 to −2 were calculated, in a supercell of 180 atoms whose images lie 12.1 Å apart. There, at one mean-value k-point, away from Γ, VASP relaxed 18 defect structures with PBEsol, and then, with r²SCAN+rVV10, the best at each charge that the defect held. A relaxation stops, often at its first step in the second functional, once it is predicted to gain under 4 meV more in the first or 8 meV in the second, and that gain is counted. One that runs out of steps may have up to 50 meV left. The size correction (after Kumagai and Oba) uses a static permittivity of 23 to 30 by axis. Of three sites it is on the one that is lowest at a charge of 0, by 0.07 and 0.11 eV in PBEsol. Its other charges were started only there, and on another site its levels may differ. Of the four sites that La has, only three were calculated.", "An electron that might trap itself beside it wasn't sought. This Ho has no valence electron left to give once the defect's charge is 0, so at +2 the further holes are on the host's atoms. Only the nearest neighbours are listed, so longer bonds may be left out."], "caution": "Some of these results are doubtful; see the notes after them.", "values": {"host_band_gap_eV": 1.71, "stable_charges": [2, 0], "transition_levels": [{"charges": "+2/0", "above_valence_band_eV": 0.37, "below_conduction_band_eV": 1.33}]}, "structure": {"cell": {"a": 28.467, "b": 4.025, "c": 12.907}, "sites": [["La", "4c", 0.0509, 0.25, 0.2444], ["La", "4c", 0.1866, 0.25, 0.1124], ["La", "4c", 0.3075, 0.25, 0.9319], ["La", "4c", 0.3206, 0.25, 0.2674], ["Bi", "4c", 0.0606, 0.25, 0.5742], ["Bi", "4c", 0.4344, 0.25, 0.4445], ["S", "4c", 0.1341, 0.25, 0.9013], ["S", "4c", 0.1453, 0.25, 0.322], ["S", "4c", 0.1574, 0.25, 0.598], ["S", "4c", 0.2558, 0.25, 0.7358], ["S", "4c", 0.2687, 0.25, 0.469], ["S", "4c", 0.3881, 0.25, 0.6286], ["S", "4c", 0.4396, 0.25, 0.2115], ["S", "4c", 0.4602, 0.25, 0.9049], ["S", "4c", 0.4987, 0.25, 0.6119]], "relaxed_in": "r²SCAN+rVV10", "starting_structure": "a calculated one from the Materials Project"}, "ground_state": {"method": "r²SCAN+rVV10", "program": "our DFT code", "energy_above_hull_meV_per_atom": 13, "magnetic_order": "none"}, "notes_on_the_results": {"notes": ["VASP then ran HSE06 on three of the defect's structures and on the perfect cell, with the atoms held. Those are the states that were stable in r²SCAN or might become so, and the hybrid hasn't tested any other charge. The valence-band top is the perfect cell's highest level, moved by r²SCAN's step from its k-point to the true top, and the gap of 1.7 eV is HSE06's by our DFT code. These values leave out spin–orbit coupling, which narrows the ground state's gap by 0.03 eV.", "As the Fermi level rises through the gap, the defect's charge goes from +2 to 0. (+2/0) lies 0.37 eV above the valence-band top and 1.33 eV below the conduction-band bottom. It takes more than one electron at once (negative U), and there the charge +1 lies 0.38 eV higher. No negative state was found to be stable in the gap.", "Counting from the valence-band top, the study from r²SCAN+rVV10's energies, in the same gap, has (+2/0) at 0.29 eV.", "At a charge of 0, it has 8 S at 2.76 to 3.15 Å, where La had 8 S at 2.87 to 3.22 Å. At a charge of +2, it has 8 S at 2.74 to 3.15 Å, where La had 8 S at 2.87 to 3.22 Å, and lies 0.3 Å off the site, and two S have formed a bond of 2.09 Å.", "The 4f electrons of Ho are held in the core, so any band edge, level or trapping that they would bring is left out. Much of the conduction-band bottom lies on La, whose 4f levels r²SCAN+rVV10 misplaces, so the defect's levels are less sure than usual.", "The remaining notes are on the crystal's structure and ground state.", "Spin–orbit coupling narrows the gap in r²SCAN+rVV10 little, if at all. In our tests on such compounds of Pb, Bi or Po, that gap was typically 20 to 30% narrower than HSE06's, which may itself be too wide."]}, "run_times": {"this_property": ["Our DFT code, r²SCAN single point, 2 runs (60 atoms): 23 s (10 k-points) and 47 s (28 k-points) on 16 vCPUs (AMD EPYC).", "Our DFT code, r²SCAN single point with band energies, 2 runs (60 atoms, 10 k-points): 35 s (bands at 9 k-points) and 99 s (bands at 40 k-points) on 16 vCPUs (AMD EPYC).", "Our DFT code, HSE06 single point (60 atoms, 6 k-points): 12 min on 32 vCPUs (AMD EPYC).", "Our DFT code, r²SCAN single point with band energies (60 atoms, 21 k-points, bands at 4 k-points): 21 s on 16 vCPUs (AMD EPYC).", "Our DFT code, r²SCAN DFPT Γ-point phonons, permittivity and Born charges with their ground state (60 atoms, 16 k-points, further k-points of its own for the field's response): 15 min on 16 vCPUs (AMD EPYC).", "pydefect, finite-size charge corrections, 23 runs: 2 to 17 s each on 4 vCPUs, summing to 2.0 min.", "Its runs, timed or not, include those on the perfect crystal, and the semilocal search for the defect's structures."]}}